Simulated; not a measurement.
{"formula": "SrMg6Ge2", "space_group": "P4/mmm", "property": "optical response and colour of a metal", "method": {"name": "r²SCAN", "program": "dft", "known_error": "In our tests on 21 metals, its reflectance near 633 nm missed the measured one by 4 percentage points in the median, but by 19 to 28 in copper, TiN and AuAl₂, and in an earlier test by 38 in VN."}, "notes": ["The spectrum is that of independent particles, without local fields or spin–orbit coupling. The free electrons' damping isn't calculated, but taken as 0.1 eV. The transitions between bands are smeared by 0.1 eV, and their lifetimes, which would smooth peaks and dips, are left out.", "A reflectance is a flat surface's at normal incidence, and the colour is that of its mirror reflection in daylight. They and ε are means over polarisations. The film is free-standing and has that mean ε, and the sunlight is AM1.5G. The sphere is far smaller than the wavelength, and a value for a range is a mean over photon energy.", "The lowest plasmon is taken as the first energy at which ε₁ rises through zero with an ε₂ under 2, or under 5 if that zero is sharp. The strongest peak of energy loss can lie far higher. Over 8 eV ε₁ often grazes zero, so the plasmon can be many eV wide, and another zero could have counted. Its energy hasn't been tested against measurement."], "structure": {"cell": {"a": 4.468, "c": 10.418}, "sites": [["Sr", "1a", 0, 0, 0], ["Mg", "1b", 0, 0, 0.5], ["Mg", "1d", 0.5, 0.5, 0.5], ["Mg", "4i", 0, 0.5, 0.2803], ["Ge", "2h", 0.5, 0.5, 0.1269]], "relaxed_in": "r²SCAN", "starting_structure": "a calculated one from the Alexandria database"}, "values": {"unscreened_plasma_energy_of_free_electrons_eV": 4.8, "least_unscreened_plasma_energy_over_polarisations_eV": 4.57, "polarisation_of_plasmon_and_onset": "along c", "lowest_plasmon_eV": 12.19, "interband_onset_eV": null, "reflectance_percent": {"450 nm": 68, "550 nm": 68, "633 nm": 65, "650 nm": 63}, "permittivity_at_633_nm": {"ε1": -5.2, "ε2": 32}, "interband_ε2": {"0.5 eV": 36, "0.75 eV": 24, "1 eV": 37, "1.25 eV": 27, "1.5 eV": 27, "2 eV": 31, "3 eV": 11, "5 eV": 2.8}, "plasmonic_quality_−ε1/ε2_at_633_nm": 0.16, "colour_CIELAB": {"L*": 86, "a*": -1, "b*": -1, "C*": 1}, "sunlight_absorbed_by_an_opaque_piece_percent": 36, "daylight_through_a_10_nm_film_percent": 16, "width_of_hyperbolic_range_eV": 0.0, "absorption_of_a_small_sphere_in_water_um2_per_um3": {"400 to 700 nm": 12, "700 to 1350 nm": 4.7}, "mean_interband_ε2_from_800_to_2500_nm": 29}, "ground_state": {"method": "r²SCAN", "program": "dft", "energy_above_hull_meV_per_atom": 51, "magnetic_order": "none"}, "notes_on_the_results": {"notes": ["The free electrons' plasma energy is 4.80 eV (4.6 across c and 5.2 along c). The plasmon is given for light polarised along c, where the crystal conducts best. That polarisation's ε₁ first rises through zero at 0.82 eV, but with an ε₂ of 58 that is too damped to count as a plasmon. The lowest zero that is sharp, or has little loss, is the plasmon at 12.19 eV.", "Up to 8 eV, the mean ε₂ of the transitions between bands has local peaks of 36 at 1.0 eV and 32 at 1.9 eV. For light polarised along c, the ε₂ of the transitions between bands is already over 1 at 0.3 eV, the lowest energy that is looked at, so no onset is given. A clear window, in which it stays under 1 just above the plasmon, is looked for only where the plasmon lies under 5 eV.", "At 633 nm, depending on the polarisation, it reflects 62% across c and 70% along c, a contrast of 8 points.", "The absorption of a small sphere of it in water has no strong, clear peak between 0.5 and 5 eV, but rises to 185 μm² per μm³ by 5 eV. The sphere's plasmon needs ε₁ near −3.5 and a small ε₂.", "From 0.94 eV to 1.95 eV, ε₁ is negative for one polarisation and positive for another, and that is the widest of several such stretches. But to count as hyperbolic it has to be larger in size than ε₂ in both, and no such range is 0.05 eV wide. Within that stretch it comes nearest at 1.76 eV, where ε is 8.6 + 26i across c and −17 + 33i along c."]}, "run_times": {"this_property": ["r²SCAN single point with independent-particle optics (9 atoms, 294 k-points, 147-point k-mesh for the optics, 115 bands, k·p interpolation between the k-points): 60 s on 4 vCPUs (AMD EPYC)."]}}